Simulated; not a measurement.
{"formula": "V4C2PS", "space_group": "P-6m2", "property": "magnetic ground state among collinear orders", "method": {"name": "r²SCAN", "program": "dft", "known_error": "On metals of V to Ni other than oxides and halides in our tests, it told rightly whether a magnet has a net moment or is an antiferromagnet in 82 of 96, made strong magnets' net moments 14% too large on average, and gave moments to 13 of 22 that have no magnetic order. Its competing phases and elements may have used any of our builds. Put on one zero, their energies agreed within 0.13 meV per atom in nine of ten, but about one magnetic run in fifty ended in another state."}, "notes": ["The moments are spins alone, and a site's is that within a sphere whose radius is about 0.4 of its atom's shortest bond.", "A label such as V1 counts that element's sites, in the structure's order.", "The polarisation is averaged over about 0.1 eV.", "This is the lowest state found from seven collinear starts."], "caution": "Some of these results are doubtful; see the notes after them.", "values": {"magnetic_order": "ferromagnetic", "kind_of_order_is_decided_in_this_method": false, "net_moment_μB_per_formula_unit": 0.16, "magnetisation_T": 0.021, "site_moments_μB": {"V1": 0.08}, "spin_polarisation_at_fermi_level_percent": 3}, "structure": {"cell": {"a": 3.092, "c": 10.736}, "sites": [["V", "2g", 0, 0, 0.3449], ["V", "2h", "1/3", "2/3", 0.1525], ["C", "2i", "2/3", "1/3", 0.2507], ["P", "1a", 0, 0, 0], ["S", "1d", "1/3", "2/3", 0.5]], "relaxed_in": "r²SCAN", "starting_structure": "a calculated one from the Open Quantum Materials Database"}, "ground_state": {"method": "r²SCAN", "program": "dft", "energy_above_hull_meV_per_atom": 65}, "notes_on_the_results": {"notes": ["Its moments are too faint for the states to be ranked, so the kind of order isn't decided.", "DFT often gives a metal weak moments that the real one lacks, so this one's may not be real."]}}